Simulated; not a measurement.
{"formula": "Ti2FeIr2CuGa2", "space_group": "P-4m2", "property": "magnetic moments under pressure", "method": {"name": "r²SCAN, from cells of slightly less and more volume with the shape and atoms relaxed, at 0 K", "program": "dft", "known_error": "In our tests of r²SCAN on three strongly magnetic metals, the net moment's fall with pressure was within 12% of the measured one in two of them, but three times too small in YFe₂, and in 29 crystals whose d ln m/d ln V was 1 or more, another meta-GGA found no magnetic order in half, and typically differed by a factor of two in the rest."}, "notes": ["The values leave out spin–orbit coupling.", "The remaining notes are on the crystal's structure and ground state.", "r²SCAN puts the magnetic metals Cr, Fe and Co too low in energy beside many of their compounds, so one that has been made can seem unstable, most of all where that element is among its competing phases.", "r²SCAN can give a metal moments that are too large, or that the real one lacks, and can choose the wrong order."], "structure": {"cell": {"a": 4.26, "c": 6.081}, "sites": [["Ti", "2g", 0, 0.5, 0.2441], ["Fe", "1a", 0, 0, 0], ["Ir", "1b", 0.5, 0.5, 0], ["Ir", "1d", 0, 0, 0.5], ["Cu", "1c", 0.5, 0.5, 0.5], ["Ga", "2g", 0, 0.5, 0.751]], "relaxed_in": "r²SCAN", "starting_structure": "a calculated one from the Open Quantum Materials Database"}, "values": {"log_moment_slope_with_log_volume": 2.36, "hydrostatic_bulk_modulus_GPa": 191}, "ground_state": {"method": "r²SCAN", "program": "dft", "energy_above_hull_meV_per_atom": 50, "magnetic_order": "antiferromagnetic"}, "notes_on_the_results": {"notes": ["With 2% less and more volume (steps of 0.02 in ln V), and the shape and atoms relaxed, in the same magnetic order, the pressure changes by +3.99 and −3.64 GPa, which is a bulk modulus of 191 GPa. Each 1% of volume changes a by 0.35% and c by 0.31%.", "The integral of the spin density's size, which is 0.37 μB per atom, changes by −4.89% when squeezed and by +4.54% when stretched, so d ln m/d ln V is 2.36."]}, "run_times": {"this_property": ["r²SCAN relaxation in a fixed cell, 5 runs (16 atoms, 392 k-points, spin-polarised): from 48 s (2 steps) to 1.7 min (3 steps) on 16 vCPUs (AMD EPYC), summing to 5.5 min."]}}